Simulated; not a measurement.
{"formula": "LaY2Ni3In3", "space_group": "Amm2", "property": "plasma frequency and Fermi velocity", "method": {"name": "r²SCAN", "program": "The DFT code and BoltzTraP2 26.3.1", "known_error": "In our tests on 28 metals, its plasma frequencies missed the measured ones by 13% in the median and were mostly too high, most of all in the magnets Fe and FeSn, at 1.7 and 2.6 times the measured."}, "notes": ["BoltzTraP2 interpolated the bands from 483 irreducible k-points. The sums over the Fermi surface are at 300 K, without spin–orbit coupling. The plasma frequency is Drude's, unscreened. All electrons are taken to have one mean free path λ, which isn't calculated. Correlations that make electrons heavier are left out."], "values": {"plasma_frequency_eV": 3.22, "rms_fermi_velocity_1e5_m_per_s": 3.39, "resistivity_times_mean_free_path_1e-16_ohm_m2": 18.6, "lowest_plasma_frequency_eV": 2.47, "highest_plasma_frequency_eV": 4.06, "resistivity_times_mean_free_path_along_best_axis_1e-16_ohm_m2": 12.1, "resistivity_times_mean_free_path_along_worst_axis_1e-16_ohm_m2": 32.5}, "structure": {"cell": {"a": 3.821, "b": 12.869, "c": 7.586}, "sites": [["La", "2a", 0, 0, 0], ["Y", "4d", 0, 0.2054, 0.375], ["Ni", "2a", 0, 0, 0.5832], ["Ni", "4e", 0.5, 0.1662, 0.0796], ["In", "2b", 0.5, 0, 0.3414], ["In", "4e", 0.5, 0.1292, 0.7021]], "relaxed_in": "r²SCAN", "starting_structure": "a calculated one from the Open Quantum Materials Database"}, "ground_state": {"method": "r²SCAN", "program": "dft", "energy_above_hull_meV_per_atom": 24, "magnetic_order": "none"}, "notes_on_the_results": {"notes": ["The plasma frequency is 4.06 eV along a, 2.92 along b and 2.47 along c, with a root mean square of 3.22. On their own k-mesh, these sums have 0.72 states per eV and atom at the Fermi level.", "The resistivity times λ is 12.1 × 10⁻¹⁶ Ω m² along a, 21.0 along b and 32.5 along c, with a harmonic mean of 18.6."]}, "run_times": {"this_property": ["r²SCAN single point with band energies (9 atoms, 240 k-points, bands at 81 k-points): 32 s on 4 vCPUs (AMD EPYC).", "r²SCAN single point with band energies, 4 runs (9 atoms, 240 k-points): from 18 s (bands at 195 k-points) to 30 s (bands at 320 k-points) on 16 vCPUs (AMD EPYC), summing to 1.7 min.", "BoltzTraP2, band interpolation and Boltzmann transport, 3 runs (9 atoms, 6 bands): from 5 s (81 irreducible k-points) to 6 s (195 irreducible k-points) on 4 vCPUs (AMD EPYC), summing to 16 s.", "Together these used 31 vCPU-minutes."]}}